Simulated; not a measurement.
{"formula": "MgIn3Sn4", "space_group": "P4/mmm", "property": "optical response and colour of a metal", "method": {"name": "r²SCAN", "program": "dft", "known_error": "In our tests on 21 metals, its reflectance near 633 nm missed the measured one by 4 percentage points in the median, but by 19 to 28 in copper, TiN and AuAl₂, and in an earlier test by 38 in VN."}, "notes": ["The spectrum is that of independent particles, without local fields or spin–orbit coupling. The free electrons' damping isn't calculated, but taken as 0.1 eV. The transitions between bands are smeared by 0.1 eV, and their lifetimes, which would smooth peaks and dips, are left out.", "A reflectance is a flat surface's at normal incidence, and the colour is that of its mirror reflection in daylight. They and ε are means over polarisations. The film is free-standing and has that mean ε, and the sunlight is AM1.5G. The sphere is far smaller than the wavelength, and a value for a range is a mean over photon energy.", "The lowest plasmon is taken as the first energy at which ε₁ rises through zero with an ε₂ under 2, or under 5 if that zero is sharp. The strongest peak of energy loss can lie far higher. Over 8 eV ε₁ often grazes zero, so the plasmon can be many eV wide, and another zero could have counted. Its energy hasn't been tested against measurement.", "The remaining notes are on the crystal's structure and ground state.", "r²SCAN puts grey tin, the reference for Sn, about 0.1 eV per atom too far below white tin, the metal (against the real difference in Mehl et al., arXiv:2010.07168). So a metal's formation energy can be about 0.1 eV too high for each Sn atom, as our fit to measured intermetallics also finds, with a wide scatter. That changes its energy above the hull only where elemental Sn is a competing phase."], "values": {"unscreened_plasma_energy_of_free_electrons_eV": 8.12, "least_unscreened_plasma_energy_over_polarisations_eV": 6.32, "polarisation_of_plasmon_and_onset": "across c", "lowest_plasmon_eV": 12.19, "interband_onset_eV": null, "reflectance_percent": {"450 nm": 86, "550 nm": 85, "633 nm": 85, "650 nm": 85}, "permittivity_at_633_nm": {"ε1": -38, "ε2": 24}, "interband_ε2": {"0.5 eV": 174, "0.75 eV": 81, "1 eV": 49, "1.25 eV": 40, "1.5 eV": 38, "2 eV": 22, "3 eV": 7.4, "5 eV": 1.5}, "plasmonic_quality_−ε1/ε2_at_633_nm": 1.6, "colour_CIELAB": {"L*": 94, "a*": 0, "b*": 0, "C*": 0}, "sunlight_absorbed_by_an_opaque_piece_percent": 13, "daylight_through_a_10_nm_film_percent": 12, "width_of_hyperbolic_range_eV": 0.0, "absorption_of_a_small_sphere_in_water_um2_per_um3": {"400 to 700 nm": 4.8, "700 to 1350 nm": 1.4}, "mean_interband_ε2_from_800_to_2500_nm": 66}, "structure": {"cell": {"a": 3.43, "c": 17.693}, "sites": [["Mg", "1a", 0, 0, 0], ["In", "1b", 0, 0, 0.5], ["In", "2g", 0, 0, 0.2441], ["Sn", "2h", 0.5, 0.5, 0.1138], ["Sn", "2h", 0.5, 0.5, 0.3728]], "relaxed_in": "r²SCAN", "starting_structure": "a calculated one from the Alexandria database"}, "ground_state": {"method": "r²SCAN", "program": "dft", "energy_above_hull_meV_per_atom": 119, "magnetic_order": "none"}, "notes_on_the_results": {"notes": ["The free electrons' plasma energy is 8.12 eV (8.9 across c and 6.3 along c). The plasmon is given for light polarised across c, where the crystal conducts best. With the transitions between bands, the lowest plasmon lies at 12.19 eV, where that polarisation's ε₁ rises through zero and ε₂, with the free electrons' part, is 0.14.", "For light polarised across c, the ε₂ of the transitions between bands is already over 1 at 0.3 eV, the lowest energy that is looked at, so no onset is given. A clear window, in which it stays under 1 just above the plasmon, is looked for only where the plasmon lies under 5 eV.", "At 633 nm, depending on the polarisation, it reflects 86% across c and 82% along c, a contrast of 4 points.", "The absorption of a small sphere of it in water has no strong, clear peak between 0.5 and 5 eV, but rises to 63 μm² per μm³ by 5 eV. The sphere's plasmon needs ε₁ near −3.5 and a small ε₂."]}, "run_times": {"this_property": ["r²SCAN single point with independent-particle optics (8 atoms, 324 k-points, 162-point k-mesh for the optics, 115 bands, k·p interpolation between the k-points): 2.7 min on 4 vCPUs (AMD EPYC)."]}}